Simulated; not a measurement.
{"formula": "Rb3IO5", "space_group": "Cmcm", "property": "relaxed structure and formation energy", "method": {"name": "r²SCAN", "program": "dft", "known_error": "On oxides and halides in our tests, it missed measured formation enthalpies by 0.07 eV per atom and volumes by 1% on average. Its competing phases and elements may have used one too. Put on one zero, their energies agreed within 0.13 meV per atom in nine of ten, but about one magnetic run in fifty ended in another state."}, "notes": ["The values with spin–orbit coupling rest on a further run, with no atom moved. All the others leave it out.", "The hull is built from a list of measured and predicted phases of these elements, in the same method. Most of those were relaxed by a learned potential and then loosely by DFT, which in a few left the potential's cell as it was.", "A label such as Rb1 counts that element's sites, in the structure's order.", "The formation energy is relative to bcc Rb, solid I₂ and O₂ molecules.", "The gap in r²SCAN is typically 20 to 30% too narrow, by our tests."], "caution": "Some of these results are doubtful; see the notes after them.", "structure": {"cell": {"a": 9.315, "b": 8.506, "c": 8.828}, "sites": [["Rb", "4c", 0, 0.197, 0.25], ["Rb", "8e", 0.2679, 0, 0], ["I", "4c", 0, 0.7369, 0.25], ["O", "4c", 0, 0.5216, 0.25], ["O", "8f", 0, 0.1639, 0.566], ["O", "8g", 0.1999, 0.741, 0.25]], "relaxed_in": "r²SCAN", "before_relaxation": {"source": "a calculated one from the Materials Cloud three-dimensional crystals database, as copied in the data set Massive Atomic Diversity", "space_group": "Cmcm", "cell": {"a": 9.358, "b": 8.621, "c": 8.782}, "sites": [["Rb", "4c", 0, 0.2022, 0.25], ["Rb", "8e", 0.2668, 0, 0], ["I", "4c", 0, 0.7375, 0.25], ["O", "4c", 0, 0.5176, 0.25], ["O", "8f", 0, 0.1561, 0.5623], ["O", "8g", 0.2051, 0.7386, 0.25]]}}, "values": {"formation_energy_eV_per_atom": -1.237, "energy_above_hull_meV_per_atom": 0, "cohesive_energy_eV_per_atom": 3.2, "band_gap_eV": 2.7, "gap_is_direct": true, "least_direct_gap_eV": 2.7, "density_g_per_cm3": 4.4, "volume_Å3_per_atom": 19.43, "magnetic_order": "none", "formation_energy_with_spin_orbit_eV_per_atom": -1.228, "band_gap_with_spin_orbit_eV": 2.71, "least_direct_gap_with_spin_orbit_eV": 2.71, "dimensions_of_bonding": 3, "is_polar": false, "nearest_neighbours_Å": {"I–O": 1.83, "Rb–O": 2.76}, "neighbours": {"Rb1": "7 O (5 at 2.76 to 2.82 and 2 at 3.47 Å)", "Rb2": "10 O (8 at 2.92 to 3.18 and 2 at 3.63 Å)", "I": "5 O (3 at 1.83 and 2 at 1.86 Å) [IO₅ trigonal bipyramid]", "O1": "1 I at 1.83 Å and 5 Rb (1 at 2.76 and 4 at 3.10 Å)", "O2": "1 I at 1.83 Å and 6 Rb (3 at 2.80 to 2.92 and 3 at 3.47 to 3.63 Å)", "O3": "1 I at 1.86 Å and 5 Rb (1 at 2.82, 2 at 3.03 and 2 at 3.18 Å)"}, "shortest_distances_of_other_pairs_Å": {"Rb–I": 3.69, "Rb–Rb": 3.73}, "lowest_mixture_of_other_formulas": [{"formula": "Rb4I2O9", "space_group": "P6_3/mmc", "share_of_atoms": 0.556, "formation_energy_eV_per_atom": -1.1, "structure_is_by_analogy": true}, {"formula": "Rb5IO6", "space_group": "C2/m", "share_of_atoms": 0.444, "formation_energy_eV_per_atom": -1.295, "structure_is_by_analogy": true}], "energy_above_that_mixture_meV_per_atom": -51}, "notes_on_the_results": {"notes": ["DFT reaches this structure both by itself and after a learned potential has taken the relaxation's first steps. No distortion of lower symmetry was looked for, except any that an order of spins or orbitals brings, so the crystal may be unstable against one.", "In a separate calculation of its elastic constants at 0 K, a strain lowered the structure's energy, so it came out mechanically unstable. These values are for it undistorted.", "No other structure of this formula was found to lie lower.", "The relaxed crystal is itself among the listed phases, one from Alexandria, and the Materials Project or the COD lists a sample in its space group.", "No moments survive from a start with parallel spins.", "The band gap is direct, at Γ."]}, "run_times": {"relaxation_and_ground_state": ["r²SCAN single point, 4 runs (18 atoms): from 10 s (32 k-points) to 23 s (32 k-points, spin-polarised) on 4 vCPUs (AMD EPYC), summing to 73 s.", "r²SCAN relaxation, 2 runs (18 atoms, 7 steps): 11 s (3×3×3 k-mesh) and 26 s (32 k-points) on 4 vCPUs (AMD EPYC).", "r²SCAN single point with band energies (18 atoms, 32 k-points, bands at 58 k-points): 6 s on 16 vCPUs (AMD EPYC).", "r²SCAN single point with band energies (18 atoms, 32 k-points, bands at 4 k-points): 14 s on 4 vCPUs (AMD EPYC).", "r²SCAN+SOC single point with band energies (18 atoms, 32 k-points, bands at 10 k-points): 16 s on 16 vCPUs (AMD EPYC).", "Together these used 14 vCPU-minutes."]}}